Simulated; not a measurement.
{"step": "SiH3CH3* → SiH2CH3* + H*", "face": "C49-TiSi₂(021)", "about": "Part of a network of reactions for the thermal atomic layer deposition of TiSi2 on itself. The slab was cut from the crystal at rev-vdW-DF2's lattice (a = 3.537, b = 13.585, c = 3.572 Å), and is 8.6 Å thick, with its lowest 56% of atoms held and Si outermost. In rev-vdW-DF2 it had the lowest surface energy, by only 0.1%, of 34 endings of 9 low-index faces that aren't polar, each in its smallest cell, at chemical potentials midway between those of the film's equilibria with its two neighbouring solids. In rev-vdW-DF2's tests of this slab with Cl, CO and an adatom, a finer k-mesh than the energies' moved an energy of adsorption by up to 0.010 eV (0.7%), a wider cell (where the site was the same) by 0.01 eV (0.8%), and more held layers by 0.04 eV (3.3%), where the percentages are of those energies' mean size. By rev-vdW-DF2's static energies this ending would take up more Si even at the film's Si-poor limit, so a lone fragment here binds to a face that would probably be partly covered. The solid TiSi2 of a cycle's reactions is the usual form, against which this one's static energy is -0.015 eV an atom in rev-vdW-DF2. The film is taken to be this form of the crystal, though it may grow in another, or be amorphous.", "method": "Plane-wave PAW DFT in our DFT code. rev-vdW-DF2 made the structures and vibrations, from starts that learned potentials proposed, and r²SCAN+rVV10, optB88-vdW and RPBE are single points on those structures. optB88-vdW is close kin to rev-vdW-DF2, so their agreement shows little, and RPBE has no dispersion, so it binds large fragments too weakly. A star marks what is adsorbed. Each fragment is alone in its cell on a clean face, where a film that grows is crowded and rough. Energies are electronic, with no zero-point energy unless they say so. The slab is Ti30Si60, with its lowest 50 atoms held, in a cell of 1.36 nm² by 25 Å, with a dipole correction. Its k-mesh is 2×2 shifted for structures and 3×3 for energies, which are extrapolated from a Gaussian smearing of 0.2 eV. Each energy had a search for lower electronic states. rev-vdW-DF2's also tested for a magnet, and the other methods have spin only where it found one. Wavenumbers are with the slab held still, so by the reduced mass the stretch of a bond to one of its atoms is too low, by up to about half where that atom is much the lighter. Reactants and products are each at their lowest found, and apart, from runs that aren't among those timed here. For a metal complex that any cycle doses, a whole silane, H2, O2, O3 and N2O, that is only among the forms in which it lands from the gas. Free molecules and solids were relaxed in rev-vdW-DF2 too, in cells and meshes of their own, and each method has one cutoff for them and the slab. Atoms count as bonded within 1.22 times the sum of their covalent radii plus 0.1 Å, and hollows of different stacking aren't told apart.", "search": "The learned potential PET-MAD began 18 scans and 40 guesses with the bonds half made, and refined the lowest, which it also tried at 24 other places. Another learned potential climbed from 32 copies of the lowest tops. DFT tried 4 of the lowest paths, and a lower one may exist. Moves between sites and conformers are taken to be faster than the step. One calculator jumped between all these structures, which is the likely cause of any warning on its trajectory's energy.", "known_errors": ["Against 15 barriers of small molecules on Ru, Rh, Ir and NiAl, derived from measurements (three are those of functionals that match molecular beams, one of them RPBE), the mean absolute error was 0.41 eV (46% of the mean size) in rev-vdW-DF2, 0.50 (55%) in r²SCAN+rVV10, 0.35 (39%) in optB88-vdW and 0.16 (18%) in RPBE. On average rev-vdW-DF2 put the 7 from the gas 0.56 eV (77%) too low, the 5 splittings on the surface 0.29 eV (31%) too low and the 3 recombinations 0.28 eV (22%) too high. In rev-vdW-DF2, 29 differences between them of over 0.2 eV (0.87 on average) were 58% off, and 86% had the right sign. So rev-vdW-DF2 missed our pass mark (0.2 eV and 25%, with differences under 50% off and 85% right in sign). RPBE met it. Trends between faces are barely tested. No measured case had a halogen, a precursor or a large ligand, or was on Mo or a silicide.", "A random 162 steps were searched again on PET-MAD alone, about three times as hard and from another seed. In rev-vdW-DF2 its top was over 0.1 eV lower (about 14% of a typical barrier) in 24, and that much higher in 11. Only 10 of the lower ones were converged saddles that lead to the products, and those were at most 0.5 eV lower.", "As a test of the program alone, VASP made r²SCAN+rVV10 single points on the same structures for 1099 steps of smaller fragments without spin. Its barriers differed from our DFT code's by a mean 0.004 eV (0.6% of their mean size), and by at most 0.03."], "outcome": "The top is a saddle that was converged on DFT's forces, with a negative curvature along its mode. DFT relaxations from its two sides gave the structures before and after it. Those could stop at 0.05 eV/Å, so either may be a shelf and no true minimum. It's the highest point of a path of several stages, not all of which DFT followed.", "top_above_the_reactants_eV": {"rev-vdW-DF2": 0.06, "r²SCAN+rVV10": -0.04, "optB88-vdW": 0.17, "RPBE": 0.19, "range": "0.23 eV, 200% of their mean size (0.21 eV without RPBE)"}, "top_above_the_free_molecule_eV": {"rev-vdW-DF2": -0.28, "r²SCAN+rVV10": -0.37, "optB88-vdW": -0.18, "RPBE": 0.49, "range": "0.86 eV, 261% of their mean size (0.19 eV without RPBE)", "signs": "differ, but only by RPBE's"}, "reaction_energy_eV": {"rev-vdW-DF2": -1.14, "r²SCAN+rVV10": -1.33, "optB88-vdW": -1.06, "RPBE": -1.01, "range": "0.32 eV, 28% of their mean size (0.27 eV without RPBE)", "signs": "agree"}, "rates": {"about": "By transition-state theory, at kT/h over the highest in free energy of the top and the two sides, with no tunnelling, diffusion or count of equivalent paths. Where two fragments meet, a constant is per site, and is to be multiplied by both coverages. The adsorbate's atoms vibrate harmonically on a rigid slab, with imaginary modes and those under 50 cm⁻¹ raised to that, which understates the entropy of what is loosely bound.", "°C": [200, 300, 400], "forward": {"rev-vdW-DF2_zero_point_change_to_the_top_eV": -0.07, "rev-vdW-DF2_prefactor_over_the_top_at_300_°C_per_s": "4.7e+11", "log10_rate_constant_per_s": {"rev-vdW-DF2": [11.8, 11.8, 11.8], "r²SCAN+rVV10": [12.8, 12.6, 12.5], "optB88-vdW": [10.6, 10.8, 10.9], "RPBE": [10.4, 10.6, 10.8], "range": [2.4, 2.0, 1.7], "range_without_RPBE": [2.2, 1.8, 1.6]}}, "backward": {"rev-vdW-DF2_zero_point_change_to_the_top_eV": -0.05, "rev-vdW-DF2_prefactor_over_the_top_at_300_°C_per_s": "5.9e+12", "log10_rate_constant_per_s": {"rev-vdW-DF2": [0.5, 2.7, 4.2], "r²SCAN+rVV10": [-0.5, 1.8, 3.5], "optB88-vdW": [0.1, 2.4, 3.9], "RPBE": [0.4, 2.6, 4.2], "range": [1.0, 0.9, 0.7], "range_without_RPBE": [1.0, 0.9, 0.7]}}, "from_the_gas": {"about": "Of an ideal gas that is trapped at every collision, and then either leaves or takes this step, on 15 sites a nm².", "collisions_per_site_and_s_at_10_Pa": [12000.0, 11000.0, 10000.0], "log10_chance_per_collision": {"rev-vdW-DF2": [-0.7, -1.1, -1.4], "r²SCAN+rVV10": [-0.2, -0.5, -0.8], "optB88-vdW": [-1.7, -2.0, -2.2], "RPBE": [-8.9, -7.9, -7.2], "range": [8.7, 7.4, 6.4], "range_without_RPBE": [1.5, 1.5, 1.4]}}}, "in_rev-vdW-DF2": {"apart": {"SiH3CH3*": "H to 1 Ti", "SiH2CH3*": "Si to 1 Si and 1 Ti; H to 1 Ti", "H*": "H to 1 Si"}, "along_the_path": {"before": {"eV_against_the_top_on_the_structures_mesh": -0.01, "parting_Si5–H6_Å": 1.77, "bonded": "Si to 1 Si and 1 Ti; H to 1 Si; H to 1 Ti"}, "top": {"eV_against_the_top_on_the_structures_mesh": 0.0, "parting_Si5–H6_Å": 1.9, "bonded": "Si to 1 Si and 1 Ti; H to 1 Si; H to 1 Ti"}, "after": {"eV_against_the_top_on_the_structures_mesh": -0.76, "parting_Si5–H6_Å": 2.9, "bonded": "Si to 1 Si and 1 Ti; H to 1 Si and 1 Ti; H to 1 Ti"}}, "at_the_top": {"bonds_to_the_slab_Å": {"Si5–Si(s)": [2.4], "Si5–Ti(s)": [2.68], "H6–Si(s)": [1.61], "H8–Ti(s)": [1.88]}, "own_bonds_Å": {"C1–H2": 1.1, "C1–H3": 1.1, "C1–H4": 1.1, "C1–Si5": 1.87, "Si5–H6": 1.9, "Si5–H7": 1.49, "Si5–H8": 1.61}, "bader_charge_e": -0.56, "bader_charges_e": {"C1": -0.73, "H2": 0.03, "H3": 0.03, "H4": 0.04, "Si5": 1.96, "H6": -0.61, "H7": -0.64, "H8": -0.62}, "work_function_eV": {"clean": 4.95, "with_it": 4.49}, "d_band_centre_of_the_bonded_atoms_when_clean_eV": 1.01, "largest_move_of_a_slab_atom_Å": 0.23, "wavenumbers_cm-1": "242i 79 117 135 164 204 272 424 594 671 680 710 771 853 1229 1265 1389 1400 1445 1582 2147 2934 3012 3032", "structure_Å": "C1 0.00 0.00 2.65; H2 0.60 0.79 3.13; H3 -0.56 -0.54 3.42; H4 0.68 -0.69 2.14; Si5 -1.19 0.82 1.45; H6 -1.91 -0.89 1.05; H7 -2.36 1.40 2.18; H8 -0.44 2.15 0.91; Ti(s) -0.44 1.79 -0.93; Si(s) -2.24 -0.28 -0.40"}}, "notes": ["SiH3CH3* is taken as it lands from the gas, with no full bond from its Si to the slab. A form with one may be much lower, and may be the one in which it lands on another face.", "In RPBE the reactant lies above the free molecule at this structure, so that method's rates here mean little.", "In r²SCAN+rVV10 the top lies below the reactants or the products, so the barrier is only the rise to the higher of those."], "run_times": ["a search for a fragment's poses with the learned potential PET-MAD (98 atoms): 295 s on 16 vCPUs (AMD EPYC).", "a search for a step's saddles with the learned potential PET-MAD (98 atoms): 1,536 s on 16 vCPUs (AMD EPYC).", "rev-vdW-DF2 search for a saddle and its ends in our DFT code, with the learned potential PET-MAD choosing the steps, 2 runs (98 atoms): 342 to 1,000 s each on 16 vCPUs (AMD EPYC).", "rev-vdW-DF2 relaxation of a slab in our DFT code (90 atoms): 52 s on 16 vCPUs (Intel Xeon).", "rev-vdW-DF2 single point on a slab in our DFT code, with a search for lower electronic states, 3 runs (90 to 98 atoms): 31 to 290 s each on 16 vCPUs (AMD EPYC, Intel Xeon).", "r²SCAN+rVV10 single point on a slab in our DFT code, with a search for lower electronic states, 2 runs (90 to 98 atoms): 119 to 145 s each on 16 vCPUs (AMD EPYC).", "optB88-vdW single point on a slab in our DFT code, with a search for lower electronic states, 2 runs (90 to 98 atoms): 33 to 137 s each on 16 vCPUs (AMD EPYC, Intel Xeon).", "RPBE single point on a slab in our DFT code, with a search for lower electronic states, 2 runs (90 to 98 atoms): 44 to 56 s each on 16 vCPUs (AMD EPYC).", "searches for saddles and their ends with a learned potential, and not DFT (98 atoms): 26 s on one shared H100.", "rev-vdW-DF2 force constants of an adsorbate by finite differences in our DFT code, 2 runs (98 atoms): 311 to 1,115 s each on 16 vCPUs (AMD EPYC, Intel Xeon)."]}